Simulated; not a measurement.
{"subject": "Segregation of Cl to the coincidence interface of Cu(111) with Ru(0001)", "series": ["Guests at the coincidence interface of Cu(111) with Ru(0001), in which the guest changes", "Cl at the interfaces of Cu (fcc), in which the other material or the faces that meet changes"], "method": "Plane-wave PAW r²SCAN, at a cutoff of 450 eV, with no spin–orbit coupling, zero-point energy or entropy. The periodic cell has 139 sites and one guest for every 0.72 nm² of the interface, 9.1 Å from its images. Its size is fixed, and its second interface, whose atoms are held, is 14.7 Å away across the Cu. The learned potential PET-MAD proposed forms at the interface from 68 starts. r²SCAN relaxed 8 of those forms, mostly the likeliest to be lowest. The perfect crystal, in a cell of 108 sites, was searched likewise. The starts had the guest both on sites and in holes, and an atom that it replaces goes to the perfect crystal. A guest beside a vacancy wasn't tried, and a large one may lie lower there. Nor was it tried on the sites of the Ru or inside that, where it may lie lower. Relaxations ran to 0.015 eV/Å, looser than the program's default, on 6 k-points with a Gaussian smearing of 0.25 eV. Each energy is a single point on 35 k-points, at a smearing of 0.15 eV, with a search for lower electronic states, extrapolated to no smearing. In those the program solves a few k-points and interpolates to the rest, which isn't its default, and the search's trials take a coarser mesh. The other cells' meshes are about as dense. The other methods are such single points on r²SCAN's lowest structures, scaled to their own volume of Cu: PBEsol (390 eV, lengths × 0.9964) and RPBE (390 eV, lengths × 1.0269). Neighbours are an element's atoms up to 1.25 times as far as its nearest. A segregation energy is a form's energy less that of the guest's lowest form in the perfect crystal, so a negative one means that the interface binds it. Whether the guest would dissolve or precipitate isn't tested.", "known_errors": "In our tests on 6 cases at interfaces, twice the area moved the lowest segregation energy by 0.04 eV on average (8% of the mean size, and at most 0.11 eV), and the change in the work of separation by 0.07 eV on average (8% of the mean size, and at most 0.18 eV). Harder searches on other potentials found a form over 0.05 eV lower, in the bulk or at the interface, in none of 20 random cases, and on the faces in 4 of 20. None of those tests had a compound wire or SiO2. ", "lab_check": "Too few measurements could be compared to pass or fail our segregation energies at interfaces. Against the only one, a loosely measured enthalpy at Al's interface with Al₂O₃, r²SCAN bound the guest too weakly, by 57% of the measured size.", "clean_interface": {"method": "r²SCAN", "surface_cells_of_wire_and_partner": [13, 12], "angle_between_their_shortest_lattice_vectors_deg": 16.1, "wire_strain_percent": 0, "partner_principal_strains_percent": [-2.7, -2.7], "wire_thickness_A": 14.7, "partner_thickness_A": 8.7, "wire_atoms_in_a_full_layer": 13, "wire_atoms_added_at_the_interface": 0, "wires_outer_layers": [{"atoms": 13, "spacing_from_the_partners_first_layer_A": 2.29}], "pairs_across_the_interface": {"Cu-Ru": {"shortest_A": 2.47, "within_3.34_A": {"pairs_per_nm2": 58.4, "mean_A": 2.85}}}, "work_of_separation_J_m2": 3.27, "work_of_parting_one_layer_within_the_wire_J_m2": 3.22, "found_by": "learned potentials' searches over translations and the number of the wire's atoms, with the lowest forms relaxed in r²SCAN. The orientation and termination were chosen, and the interface was kept sharp."}, "in_the_perfect_crystal": [{"form": "in place of Cu", "r²SCAN": {"site_without_the_guest": {"neighbours": "12 Cu at a mean 2.53 Å", "Voronoi_volume_A3": 11.4}, "guest_to_neighbours_A": {"Cu": [2.61, 2.61, 2.61, 2.61, 2.61, 2.61, 2.61, 2.61, 2.61, 2.61, 2.61, 2.62]}, "guest_Voronoi_volume_A3": 12.6, "largest_move_of_the_host_A": 0.09, "guest_Bader_charge_e": -0.61}}], "at_the_interface": [{"form": "in place of Cu, 1.2 Å from the plane (the roomiest site)", "such_places_per_nm2": 4.17, "r²SCAN": {"site_without_the_guest": {"neighbours": "9 Cu at a mean 2.52 Å and 1 Ru at a mean 2.47 Å", "Voronoi_volume_A3": 12.2}, "guest_to_neighbours_A": {"Ru": [2.41], "Cu": [2.55, 2.56, 2.59, 2.59, 2.59, 2.6, 2.63, 2.67, 2.7]}, "guest_Voronoi_volume_A3": 13.3, "largest_move_of_the_host_A": 0.34, "guest_Bader_charge_e": -0.59, "segregation_energy_eV": -0.47}}, {"form": "in place of Cu, 1.1 Å from the plane", "such_places_per_nm2": 4.17, "r²SCAN": {"site_without_the_guest": {"neighbours": "9 Cu at a mean 2.53 Å and 3 Ru at a mean 2.80 Å", "Voronoi_volume_A3": 12.2}, "guest_off_that_site_A": 0.36, "guest_to_neighbours_A": {"Ru": [2.41], "Cu": [2.5, 2.51, 2.51, 2.59, 2.62, 2.66, 2.68, 2.72, 2.85]}, "guest_Voronoi_volume_A3": 13.3, "largest_move_of_the_host_A": 0.55, "guest_Bader_charge_e": -0.59, "segregation_energy_eV": -0.28}}, {"form": "in place of Cu, 3.2 Å from the plane", "such_places_per_nm2": 4.17, "r²SCAN": {"site_without_the_guest": {"neighbours": "12 Cu at a mean 2.53 Å", "Voronoi_volume_A3": 11.4}, "guest_to_neighbours_A": {"Cu": [2.43, 2.47, 2.56, 2.58, 2.59, 2.61, 2.61, 2.61, 2.63, 2.76, 2.77, 2.79]}, "guest_Voronoi_volume_A3": 12.6, "largest_move_of_the_host_A": 0.15, "guest_Bader_charge_e": -0.61, "segregation_energy_eV": -0.04}}, {"form": "in place of Cu, 3.2 Å from the plane", "such_places_per_nm2": 4.17, "r²SCAN": {"site_without_the_guest": {"neighbours": "12 Cu at a mean 2.53 Å", "Voronoi_volume_A3": 11.4}, "guest_to_neighbours_A": {"Cu": [2.41, 2.55, 2.57, 2.59, 2.61, 2.61, 2.64, 2.66, 2.66, 2.67, 2.68, 2.69]}, "guest_Voronoi_volume_A3": 12.5, "largest_move_of_the_host_A": 0.18, "guest_Bader_charge_e": -0.6, "segregation_energy_eV": -0.02}}, {"form": "in place of Cu, 3.2 Å from the plane", "such_places_per_nm2": 4.17, "r²SCAN": {"site_without_the_guest": {"neighbours": "12 Cu at a mean 2.53 Å", "Voronoi_volume_A3": 11.4}, "guest_to_neighbours_A": {"Cu": [2.42, 2.52, 2.57, 2.58, 2.59, 2.6, 2.63, 2.68, 2.69, 2.7, 2.71, 2.75]}, "guest_Voronoi_volume_A3": 12.6, "largest_move_of_the_host_A": 0.29, "guest_Bader_charge_e": -0.6, "segregation_energy_eV": 0.02}}, {"form": "in place of Cu, 3.2 Å from the plane", "such_places_per_nm2": 4.17, "r²SCAN": {"site_without_the_guest": {"neighbours": "12 Cu at a mean 2.54 Å", "Voronoi_volume_A3": 11.5}, "guest_to_neighbours_A": {"Cu": [2.54, 2.55, 2.55, 2.56, 2.59, 2.62, 2.64, 2.65, 2.66, 2.67, 2.7, 2.73]}, "guest_Voronoi_volume_A3": 12.7, "largest_move_of_the_host_A": 0.21, "guest_Bader_charge_e": -0.6, "segregation_energy_eV": 0.06}}, {"form": "in place of Cu, 3.3 Å from the plane (the tightest site)", "such_places_per_nm2": 1.39, "r²SCAN": {"site_without_the_guest": {"neighbours": "12 Cu at a mean 2.52 Å", "Voronoi_volume_A3": 11.3}, "guest_to_neighbours_A": {"Cu": [2.54, 2.55, 2.55, 2.59, 2.59, 2.6, 2.62, 2.63, 2.63, 2.63, 2.65, 2.65]}, "guest_Voronoi_volume_A3": 12.4, "largest_move_of_the_host_A": 0.11, "guest_Bader_charge_e": -0.6, "segregation_energy_eV": 0.07}}], "lowest_form": {"segregation_energy_eV": {"r²SCAN": -0.47, "PBEsol": -0.45, "RPBE": -0.41}, "agreement": "The methods agree on the sign. In r²SCAN, PBEsol and RPBE the interface binds the guest. They span 0.06 eV, or 13% of the largest."}, "cohesion": {"method": "The cell is parted between its two materials by 13 Å of vacuum, with a dipole correction, and relaxed. The change in the work of separation is the guest's energy on the faces less that in its lowest form at the interface (Rice and Wang's measure), so a positive one strengthens it and a negative one embrittles it. This is ideal brittle parting, with no plasticity, and it matters only as far as the guest gathers there. r²SCAN relaxed 6 of the potential's forms on the faces. The two materials stay joined at the cell's second interface.", "lab_check": "This sort missed its lab check, of the sign of a guest's effect on adhesion. With the guest in the lowest form that counted on either face, r²SCAN (in some cases r²SCAN+rVV10) had the right sign in 12 of 13 cases where it lowers a measured adhesion, and in 6 of 11 where it raises one (3 of 11 before we found values on oxides' faces unsound, and stopped counting them). With the guest kept on the wire's face those were 9 of 13 and 9 of 11. Most of the measurements are loose, and a bare face can be far more reactive than a real one.", "doubts": ["Some of these results are doubtful; see the notes after them."], "with_the_guest_on_the_face_of_the_wire": {"form": "added, 1.9 Å beyond the outermost plane of the face of Cu", "r²SCAN": {"guest_to_neighbours_A": {"Cu": [2.36, 2.36, 2.37]}, "largest_move_of_the_host_A": 0.1, "guest_Bader_charge_e": -0.55, "change_in_work_function_eV": 0.09, "segregation_energy_eV": -3.81}, "change_in_work_of_separation_eV_per_guest": {"r²SCAN": -3.34, "PBEsol": -3.12, "RPBE": -3.02}, "at_this_coverage": {"r²SCAN": {"J_m2": -0.74, "percent_of_the_clean_work": -22.7}}, "agreement": "The methods agree on the sign. In r²SCAN, PBEsol and RPBE it lowers the work of this parting, which isn't the easiest. They span 0.32 eV, or 10% of the largest."}, "with_the_guest_on_the_face_of_the_other_material": {"form": "added, 2.0 Å beyond the outermost plane of the face of Ru", "r²SCAN": {"guest_to_neighbours_A": {"Ru": [2.47, 2.48, 2.48]}, "largest_move_of_the_host_A": 0.04, "guest_Bader_charge_e": -0.48, "change_in_work_function_eV": -0.08, "segregation_energy_eV": -4.05}, "change_in_work_of_separation_eV_per_guest": {"r²SCAN": -3.59, "PBEsol": -3.52, "RPBE": -3.36}, "at_this_coverage": {"r²SCAN": {"J_m2": -0.8, "percent_of_the_clean_work": -24.4}}, "agreement": "The methods agree on the sign. In r²SCAN, PBEsol and RPBE it lowers the work of separation of the interface. They span 0.23 eV, or 6% of the largest."}, "notes_on_the_results": {"doubts": ["The clean Cu parts more easily within itself, so this isn't where the joint would break, and its own atoms may also gain by staying on the other face."]}}, "structure": {"about": "The lowest form at the interface, relaxed in r²SCAN, in Å, from the guest outwards. The interface is normal to z.", "cell": [[8.849, 2.189, 0.0], [-6.32, 6.568, 0.0], [0.0, 0.0, 23.36]], "atoms": "Cl 0.00 0.00 0.00; Ru -0.19 0.17 2.40; Cu 2.55 0.14 0.01; Cu 1.24 0.75 -2.11; Cu -1.38 0.71 -2.08; Cu -0.06 -1.56 -2.07; Cu 1.11 2.34 -0.01; Cu 1.33 -2.23 0.06; Cu -1.49 2.17 0.02; Cu -1.32 -2.32 0.08; Cu -2.70 -0.10 0.06; Ru 2.33 -0.61 2.39; Ru 0.40 -2.41 2.39; Cu 2.48 -1.46 -2.03; Ru 1.74 1.98 2.38; Cu -0.12 2.91 -2.05; Ru -2.13 -1.63 2.37; Cu -2.58 -1.52 -2.01; Ru -0.79 2.75 2.36; Ru -2.72 0.94 2.36; Cu 3.72 -2.12 0.10; Cu 2.47 2.91 -2.02; Cu 3.76 0.73 -2.02; Cu -0.06 1.41 -4.10; Cu 1.21 -0.78 -4.09; Cu -1.31 -0.79 -4.08; Cu 1.20 -3.69 -1.99; Cu -3.86 0.71 -1.99; Cu -2.63 2.92 -2.01; Cu -1.34 -3.71 -1.99; Cu -3.88 2.14 0.12; Ru 0.85 -0.93 4.47; Ru 0.22 1.65 4.46; Ru -1.69 -0.19 4.48; Ru 2.95 -3.13 2.36; Ru 4.22 1.24 2.36; Cu 5.00 0.00 0.12; Cu 2.50 1.41 -4.11; Ru -1.44 -4.19 2.37; Cu -2.59 1.42 -4.09; Cu -0.06 -3.00 -4.08; Cu -5.21 0.08 0.10; Ru 2.75 0.90 4.48; Ru -1.06 -2.74 4.50; Cu 1.21 3.58 -4.08; Cu 4.98 -1.47 -1.99; Ru 4.86 -1.31 2.37; Ru -2.30 2.37 4.48; Cu 3.75 -0.77 -4.08; Cu -1.34 3.61 -4.08; Cu 2.46 -2.97 -4.08; Cu -3.82 -0.78 -4.07; Cu -2.58 -2.98 -4.06; Ru 3.38 -1.65 4.49; Ru 1.48 -3.48 4.48; Ru -5.24 1.62 2.35; Ru 2.11 3.46 4.48; Cu -0.04 -0.08 -6.15; Ru -4.20 0.54 4.48; Cu 6.15 -2.21 0.12; Cu 1.23 2.10 -6.15; Ru -0.20 0.19 6.62; Cu 2.48 -0.09 -6.14; Cu -1.31 2.12 -6.15; Cu -2.56 -0.07 -6.14; Cu 1.21 -2.28 -6.14; Cu -1.31 -2.27 -6.12; Cu -5.10 1.40 -4.07; Cu -6.39 2.23 0.10; Ru 5.28 0.17 4.50; Ru 2.31 -0.54 6.62; Ru 0.43 -2.37 6.64; Ru 1.68 2.00 6.62; Ru -2.09 -1.64 6.66; Ru -0.84 2.74 6.64; Ru -2.73 0.92 6.64; Cu 3.74 -2.27 -6.14; Cu -3.84 2.11 -6.15; Ru 5.91 -2.37 4.50; Ru 2.95 -3.10 6.64; Cu 5.02 -0.08 -6.13; Ru 4.22 1.28 6.64; Cu -5.08 -0.08 -6.14; Cu 1.23 0.62 -8.21; Cu -1.29 0.64 -8.20; Ru 4.84 -1.27 6.66; Cu -0.04 -1.57 -8.20; Ru -5.27 1.64 6.64; Cu -0.02 2.81 -8.19; Cu -2.56 -1.56 -8.18; Cu 2.47 -1.58 -8.20; Ru 0.87 -0.92 8.75; Ru 0.18 1.64 8.75; Ru -1.65 -0.18 8.75; Cu 2.52 2.80 -8.20; Cu 3.76 0.61 -8.19; Cu -2.57 2.82 -8.21; Cu 6.28 -2.27 -6.13; Cu -3.81 0.62 -8.21; Cu -6.36 2.10 -6.14; Cu -1.29 -3.76 -8.17; Ru 2.74 0.95 8.75; Ru -1.03 -2.77 8.74; Ru -2.35 2.40 8.76; Ru 3.36 -1.59 8.75; Ru 1.47 -3.48 8.76; Ru 2.08 3.45 8.75; Ru -3.56 -1.95 8.74; Cu 5.02 -1.57 -8.17; Ru -4.19 0.57 8.76; Cu -5.09 2.80 -8.21; Ru 7.37 -2.01 6.66; Cu -1.30 -0.82 -10.24; Cu 0.00 1.34 -10.27; Cu 1.22 -0.86 -10.28; Cu 2.52 1.29 -10.27; Cu -2.54 1.34 -10.29; Cu -0.03 -3.04 -10.24; Ru 5.85 -2.36 8.74; Cu 1.30 3.50 -10.23; Cu -1.26 3.51 -10.24; Cu 3.74 -0.91 -10.23; Cu -3.83 -0.89 -10.24; Cu -0.06 -0.12 11.00; Cu 2.49 -3.07 -10.29; Cu -1.20 2.00 11.02; Cu 1.33 2.04 11.00; Cu 2.51 -0.25 11.00; Cu 1.24 -2.30 11.02; Cu -2.67 -0.18 11.04; Cu -1.35 -2.25 11.14; Cu -5.06 1.31 -10.29; Cu -3.80 2.02 10.98; Cu 3.86 -2.48 11.04; Cu 6.30 -0.87 -10.18; Cu -5.11 -0.22 11.02; Cu 5.00 -0.30 11.14; Cu -6.26 2.14 11.04; Cu 6.45 -2.35 11.14"}, "run_times": ["relaxations with the learned potential PET-MAD, which propose the guest's sites, 3 runs (108 to 139 atoms): 134 to 444 s each on 16 vCPUs (AMD EPYC).", "r²SCAN relaxation, 17 runs (108 to 140 atoms): 95 to 723 s each on 8 vCPUs (AMD EPYC, Intel Xeon).", "r²SCAN single point, with a search for lower electronic states, in the DFT code, 9 runs (108 to 139 atoms): 354 to 1,583 s each on 16 vCPUs (AMD EPYC, Intel Xeon).", "r²SCAN single point, with a search for lower electronic states, in the DFT code, 5 runs (108 to 140 atoms): 31 to 102 s each on one H200.", "PBEsol stresses of the perfect crystal, for its lattice, in the DFT code (1 atoms): 4 s on 16 vCPUs (AMD EPYC).", "PBEsol single point, with a search for lower electronic states, in the DFT code, 2 runs (108 atoms): 428 to 451 s each on 8 vCPUs (AMD EPYC).", "RPBE stresses of the perfect crystal, for its lattice, in the DFT code (1 atoms): 5 s on 16 vCPUs (AMD EPYC).", "RPBE single point, with a search for lower electronic states, in the DFT code, 2 runs (108 atoms): 426 to 662 s each on 8 vCPUs (AMD EPYC).", "PBEsol single point, with a search for lower electronic states, in the DFT code, 6 runs (139 to 140 atoms): 33 to 44 s each on one H200.", "RPBE single point, with a search for lower electronic states, in the DFT code, 6 runs (139 to 140 atoms): 28 to 42 s each on one H200.", "r²SCAN relaxation, 7 runs (139 to 140 atoms): 13 to 26 s each on one H200.", "r²SCAN single point, with a search for lower electronic states, in the DFT code (139 atoms): 81 s on one H100."]}